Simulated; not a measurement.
{"formula": "Cu3Co3Te2O16", "space_group": "P1", "property": "band gap", "method": {"name": "HSE06, without phonons or spin–orbit coupling, but for the values that name the coupling", "program": "dft", "known_error": "In our tests on nine magnetic oxides of copper, HSE06's gap was always wider than the measured one, by 1.4 eV on average."}, "notes": ["Whether the gap is direct is judged in the zone of the magnetic cell, which is twice as large as the crystal's primitive cell and folds its bands.", "If this gap lies between the filled and the empty d levels of Co, HSE06 may overstate it, since in pyrite it sets such levels over 1 eV farther apart than GW does (Zhang and Jiang, 2021, Front. Chem. 9, 747972).", "That is with the moments along c, and is only an estimate, since a magnet's band edges may be other states in the two methods.", "The remaining notes are on the crystal's structure and ground state.", "r²SCAN binds monovalent Cu in oxides too weakly against divalent Cu and the metal, by about 0.1 eV for each Cu atom in our test against measurement. So it makes Cu₂O unstable against CuO and Cu, though the real one is stable.", "r²SCAN+U can choose the wrong magnetic order, or give one to a crystal that really has none."], "caution": "The crystal's structure or ground state is in some doubt; see the notes after the results.", "values": {"band_gap_eV": 1.52, "gap_type": "indirect", "least_direct_gap_eV": 1.57, "band_gap_with_spin_orbit_eV": 1.52, "sizes_of_the_largest_moments_within_atomic_spheres_μB": {"Cu": 1.06, "O": 0.56, "Co": 0.2}}, "structure": {"cell": {"a": 5.684, "b": 5.711, "c": 8.985, "alpha": 91.24, "beta": 89.73, "gamma": 119.94}, "sites": [["Cu", "1a", 0, 0, 0], ["Cu", "1a", 0.1661, 0.8301, 0.4998], ["Cu", "1a", 0.6598, 0.8286, 0.4973], ["Co", "1a", 0.493, 0.4916, 0.9971], ["Co", "1a", 0.6621, 0.3238, 0.4977], ["Co", "1a", 1.0003, 0.4924, -0.0024], ["Te", "1a", 0.1679, 0.33, 0.7226], ["Te", "1a", 0.4995, 0.0014, 0.22], ["O", "1a", 0.1621, 0.8279, 0.1157], ["O", "1a", 0.1708, 0.3397, 0.0995], ["O", "1a", 0.3153, 0.6266, 0.8752], ["O", "1a", 0.3225, 0.186, 0.8697], ["O", "1a", 0.3412, 0.6992, 0.3644], ["O", "1a", 0.3563, 0.1595, 0.3693], ["O", "1a", 0.5014, 0.495, 0.6173], ["O", "1a", 0.493, 0.0058, 0.6007], ["O", "1a", 0.6635, 0.8243, 0.1183], ["O", "1a", 0.666, 0.3331, 0.1135], ["O", "1a", 0.7971, 0.1528, 0.369], ["O", "1a", 0.8342, 0.65, 0.4014], ["O", "1a", 0.826, 0.6516, 0.9049], ["O", "1a", 0.8662, 0.1848, 0.8704], ["O", "1a", 0.9928, 0.4899, 0.6195], ["O", "1a", 0.997, 0.9911, 0.6183]], "relaxed_in": "r²SCAN+U (U = 2.3 eV on Co)", "starting_structure": "a calculated one from the Materials Project"}, "ground_state": {"method": "r²SCAN+U", "program": "dft", "energy_above_hull_meV_per_atom": 115, "band_gap_eV": 0.14, "band_gap_with_spin_orbit_eV": 0.14, "magnetic_order": "antiferromagnetic"}, "notes_on_the_results": {"notes": ["Spin–orbit coupling doesn't change the gap in r²SCAN+U on this structure, and so is taken not to change HSE06's.", "The coupling changes the ground state's gap by at most a third, and on average narrows its direct gaps by under a third of the least one, so the bands are taken not to be inverted by it.", "The remaining notes are on the crystal's structure and ground state.", "One compound that might be among its lowest competing phases, Cu₅Co₁₉O₃₂ (structure by analogy, space group R3m, with 56 atoms in its primitive cell), went uncalculated, so the energy above the hull may be too low.", "The ground state's band edges weren't searched for again with spin–orbit coupling, so its gap with that may be too wide."]}, "run_times": {"this_property": ["HSE06 single point with band energies, 2 runs (48 atoms, 18 k-points, spin-polarised): 3.4 min (bands at 7 k-points) and 3.7 min (bands at 8 k-points) on 32 vCPUs (AMD EPYC)."]}}